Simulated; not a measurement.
{"formula": "RaOsO3", "space_group": "P6_3/mmc", "property": "Bader charges", "method": {"name": "r²SCAN, with Bader's analysis of the density", "program": "our DFT code", "known_error": "In our tests on over 100 crystals, our DFT code's and VASP's mean charges of an element differed by 0.01 e in the median, and by about 0.3 e at most, in perchlorates, where our DFT code's match a calculation with all the electrons."}, "notes": ["Sites are numbered by element in the order of the structure's list, and are given only where an element's atoms differ by 0.05 e or more.", "A Bader charge is not an oxidation state: in a salt it's usually smaller, and in an alloy it also counts how the atoms share the space.", "Our own script averages the atoms' charges, and gives any maximum of the density on a bond between two like atoms of a non-metal or metalloid to those atoms.", "Electrons between the atoms, as in an electride, count as an atom's unless the density has a maximum there.", "The values leave out spin–orbit coupling.", "The remaining notes are on the crystal's structure and ground state.", "Nearly all the compounds of Ra from which the hull is built are copies of like elements' compounds, so a missing competing phase is likelier than usual.", "Without a U, r²SCAN can turn an insulating oxide or halide with moments into a metal.", "The magnetic orders were compared without spin–orbit coupling, which is strong on Os, and can change which is lowest.", "r²SCAN can give a metal moments that are too large, or that the real one lacks, and can choose the wrong order."], "caution": "The crystal's structure or ground state is in some doubt; see the notes after the results.", "structure": {"cell": {"a": 5.857, "c": 9.612}, "sites": [["Ra", "2a", 0, 0, 0], ["Ra", "2c", "1/3", "2/3", 0.25], ["Os", "4f", "1/3", "2/3", 0.6179], ["O", "6g", 0.5, 0, 0], ["O", "6h", 0.8211, 0.6422, 0.25]], "relaxed_in": "r²SCAN", "starting_structure": "a guess, made by putting other elements into another crystal's structure, with its cell estimated from like compounds, by learned potentials and a fit to DFT's volumes"}, "values": {"mean_charges_e": {"Ra": 1.66, "Os": 1.86, "O": -1.17}, "charges_of_unlike_sites_e": {"O1": -1.21, "O2": -1.13}, "mean_basin_volumes_Å3": {"Ra": 24.2, "Os": 11.5, "O": 11.9}}, "ground_state": {"method": "r²SCAN", "program": "our DFT code", "energy_above_hull_meV_per_atom": 41, "magnetic_order": "antiferromagnetic"}, "notes_on_the_results": {"notes": ["The remaining notes are on the crystal's structure and ground state.", "Another structure of this formula, one built by analogy with a form of BaRuO₃, in space group R-3m, lies 10 meV per atom below the crystal.", "By the formula's charges, its Os has four 5d electrons, and in an octahedron spin–orbit coupling usually leaves such an ion with no moment (J = 0). So the real crystal may well have no moments on Os, and no order of them. In our tests K₂OsBr₆ and Ba₂YIrO₆ kept their moments even with the coupling, though both are really non-magnetic (Warzanowski et al., doi:10.1103/PhysRevB.108.125120, 2023; and Hammerath et al., arXiv:1707.06027, 2017)."]}, "run_times": {"this_property": ["Our DFT code, r²SCAN single point with Bader charges (20 atoms, 375 k-points, spin-polarised): 65 s on 16 vCPUs (Intel Xeon)."]}}